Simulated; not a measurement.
{"formula": "La3AsO6", "space_group": "Cmc2_1", "property": "spin–orbit splittings at the band edges", "method": {"name": "r²SCAN with spin–orbit coupling", "program": "dft", "known_error": "In our tests on 11 semiconductors with no atom heavier than tellurium, r²SCAN's split-off energies were typically 5% under the measured ones (in Carrier and Wei, arXiv:cond-mat/0403409), while its gaps are usually too narrow, and its spin splittings have had only one test against measurement (Sakano et al., arXiv:1205.3005)."}, "notes": ["The bands, and so the gap, were made self-consistent with spin–orbit coupling, with no atom moved.", "Coordinates of k are in the reciprocal axes of the conventional cell.", "The remaining notes are on the crystal's structure and ground state.", "The gap in r²SCAN is typically 20 to 30% too narrow, by our tests."], "structure": {"cell": {"a": 9.345, "b": 11.714, "c": 6.206}, "sites": [["La", "4a", 0, 0.0998, 0], ["La", "8b", 0.197, 0.3913, 0.0396], ["As", "4a", 0, 0.3267, 0.5965], ["O", "4a", 0, 0.2814, 0.1247], ["O", "4a", 0, 0.4549, 0.7615], ["O", "8b", 0.1455, 0.2498, 0.7169], ["O", "8b", 0.1626, 0.0107, 0.2707]], "relaxed_in": "r²SCAN", "starting_structure": "a calculated one from the Alexandria database"}, "values": {"r²SCAN_gap_without_the_coupling_eV": 3.54, "r²SCAN_gap_with_the_coupling_eV": 3.53, "valence_top_at": "near k = (0, 1, 0.38)", "conduction_bottom_at": "near k = (0.67, 0, 0.5)", "valence_spin_splitting_meV": 0, "conduction_spin_splitting_meV": 18}, "ground_state": {"method": "r²SCAN", "program": "dft", "energy_above_hull_meV_per_atom": 43, "magnetic_order": "none"}, "notes_on_the_results": {"notes": ["Without the coupling, neither edge is a threefold level that lies clear of the other bands, so no split-off energy is given.", "Spins at the valence edge: the band's two branches lie within 1 meV of each other. The edge lies 0.127 Å⁻¹ from the zone-boundary point k = (0, 1, 0.5), where time reversal makes them meet, and 51 meV higher than the band there. That is more than the splitting, so the edge has been moved by something else, and no linear coefficient describes it.", "Spins at the conduction edge: the next level's spin isn't opposed to the edge's. The edge and the nearest level with an opposed spin lie 18 meV apart. The edge is a valley away from the k-points at which time reversal makes them meet, so it has no linear coefficient. Of such points the band comes nearest to the edge at Γ, 38 meV higher, near which its branches part by 2αk, with α of 0.07 eV Å along [1 0 0] and next to nothing across it."]}, "run_times": {"this_property": ["r²SCAN+SOC single point with band energies (20 atoms, 32 k-points, with a search for the band edges over many further k-points): 78 s on 16 vCPUs (AMD EPYC)."]}}